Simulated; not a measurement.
{"formula": "Au2PdSn", "space_group": "F-43m", "property": "band gap", "method": {"name": "HSE06, without phonons or spin–orbit coupling", "program": "dft", "known_error": "In our tests HSE06 closed several narrow gaps, of up to 0.3 eV, and an optical one of 0.75 eV. A zero can also be false where the real crystal has a lower symmetry."}, "values": {"band_gap_eV": 0.0, "band_gap_with_spin_orbit_eV": null}, "structure": {"cell": {"a": 6.601}, "sites": [["Au", "4a", 0, 0, 0], ["Au", "4c", 0.25, 0.25, 0.25], ["Pd", "4b", 0.5, 0.5, 0.5], ["Sn", "4d", 0.75, 0.75, 0.75]], "relaxed_in": "r²SCAN", "starting_structure": "a calculated one from the Open Quantum Materials Database"}, "ground_state": {"method": "r²SCAN", "program": "dft", "energy_above_hull_meV_per_atom": 103, "band_gap_eV": 0.0, "band_gap_with_spin_orbit_eV": 0.0, "magnetic_order": "none"}, "notes_on_the_results": {"notes": ["HSE06 with spin–orbit coupling wasn't run, since so plain a metal would have no gap with it either."]}, "run_times": {"this_property": ["HSE06 single point with band energies (4 atoms, 6×6×6 k-mesh, bands at 4 k-points): 16 s on 16 vCPUs (Intel Xeon)."]}}